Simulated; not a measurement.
{"material": "P6₃/mmc Zr(0001) on R-3m SrSn₂As₂(0001)", "family": "joints between two conductors", "design": {"substrate": "SrSn2As2", "film": "Zr", "fit": 1}, "method": "One abrupt interface between two stoichiometric slabs in vacuum, at 0 K, with the film strained to the substrate. Indices are on the axes of each space group's standard setting. Each crystal was relaxed beforehand in r²SCAN+rVV10 in VASP. The learned potential PET-MAD ranked its faces and endings, and with D3 chose the arrangement, and but for magnetic metals and some other magnets set the film's thinning and inner displacements and each slab's far face, which DFT holds as they are. r²SCAN+rVV10 in our DFT code (PAW, 480 eV, dipole correction) relaxed up to 6 Å on each side of the interface, and the same atoms of each slab alone, for up to three pairs of endings. The values are those of the pair with the highest work of separation less the cost of its two cuts, which is the potential's less what the bare slabs gain in DFT.", "check_against_measurements": {"summary": "The works were compared with published values for 30 pairs. The 6 pairs of solid elements, whose values rest on estimated surface energies, were 0.27 J/m² off (root mean square), but the 24 of a metal on a carbide, nitride or boride, mostly measured as liquid drops and then raised by 28% (the median by which the solid metals' calculated surface energies exceed their liquids' measured surface tensions), were 1.3 J/m² too high on average, and their differences hardly beat predicting none (1.15 against 1.26 J/m²). The work functions of 41 faces, nearly all of elements, were 0.31 eV off, and 0.11 eV too low on average. Works between other compounds, and the distance, are unchecked. About a fifth of the library was added after this comparison: most of its magnets, ordered alloys and semimetals, every crystal of over 24 atoms, and those with Pr, Nd or a noble gas.", "properties": {"work of separation": {"bar": "missed, with an error in a change of 1.18 J/m², against a bar of 0.45 and 1.44 for predicting no change", "least_change_taken_as_resolved": "1.45 J/m²"}, "contact potential": {"bar": "missed, with an error in a change of 0.41 eV, against a bar of 0.30 and 0.82 for predicting no change", "least_change_taken_as_resolved": "0.45 eV"}}}, "warnings": ["Nothing tests how far the two crystals would react in time, or whether this interface could be grown. Other faces, endings or oxygen contents can give very different values."], "caution": "Some of these results are doubtful; see the notes after them.", "substrate": {"formula": "SrSn2As2", "space_group": "R-3m", "lattice_lengths_A": [4.23, 4.23, 26.685], "face": "(0001)", "cells_in_the_ending": 1, "outer_planes_before_relaxing": "Sn, As at 1.4 Å", "on_the_relaxed_bare_face": "each element's outermost atom lies at a depth of 0.0 Å for Sn, 1.4 Å for As and 3.4 Å for Sr", "bare_work_function_eV": 3.79}, "film": {"formula": "Zr", "space_group": "P6_3/mmc", "lattice_lengths_A": [3.236, 3.236, 5.14], "face": "(0001)", "cells_in_the_ending": 1, "outer_planes_before_relaxing": "Zr, Zr at 2.6 Å", "note": "The lattice lengths are the unstrained crystal's, and the bare levels the strained film's.", "bare_work_function_eV": 4.4}, "fit": "7 cells of Zr(0001) on 4 of SrSn₂As₂(0001), with [1-540] along [1-210], in 62.0 Å² and 75 atoms; the film is strained by −1.2% and −1.2% in the plane and +0.8% along its normal", "values": {"work_of_separation_J_per_m2": 1.54, "shortest_distance_across_A": 2.73, "contact_potential_eV": 0.61}, "standard_errors": {"contact_potential_eV": 0.19}, "definitions": {"work_of_separation_J_per_m2": "The energy to part the interface into two relaxed slabs, with the film still strained.", "shortest_distance_across_A": "The shortest distance between an atom of the substrate and one of the film.", "contact_potential_eV": "The film's work function less the substrate's, on the bare faces that join.", "standard_errors": "Rough allowances for tied endings, a field in a slab, charge in r²SCAN's bands or a semimetal's gap on the k-mesh. They aren't statistical, and leave out the method's own error."}, "search": ["the learned potential PET-MAD, with D3's dispersion, relaxed 32 placings, and has a work of separation of 1.71 J/m² for this one", "SrSn₂As₂ ends, before relaxing and in one cell of its face, in Sn, As at 1.4 Å", "Zr ends, before relaxing and in one cell of its face, in Zr, Zr at 2.6 Å"], "other_endings": [], "bonding": "shortest distance across 2.73 Å (Zr–Sn, the film's atom first); contacts within 1.17 times their covalent radii and 0.7 Å of both atoms' shortest: Zr–Sn 16.1 per nm² at 2.73–3.66 Å", "structure": {"cell_A": [[8.46, 0.0, 0.0], [-4.23, 7.326, 0.0], [0.0, 0.0, 43.2]], "symbols": "Sn As Sr As Sn Sn As Sr As Sn Sn As Sr As Sn Sn As Sr As Sn Sn As Sr As Sn Sn As Sr As Sn Sn As Sr As Sn Sn As Sr As Sn Zr Zr Zr Zr Zr Zr Zr Zr Zr Zr Zr Zr Zr Zr Zr Zr Zr Zr Zr Zr Zr Zr Zr Zr Zr Zr Zr Zr Zr Zr Zr Zr Zr Zr Zr", "substrate_atoms": 40, "positions_from_the_learned_potential_A": [[-0.0, 2.44, 7.45], [-0.0, 0.0, 8.84], [2.11, 1.22, 10.77], [0.0, 2.44, 12.74], [2.11, 3.66, 14.1], [2.11, 1.22, 16.33], [0.0, 2.44, 17.69], [0.03, 0.03, 19.58], [2.21, 1.24, 21.79], [-0.08, 2.37, 22.97], [-2.12, 6.11, 7.45], [-2.12, 3.67, 8.84], [-0.0, 4.89, 10.77], [-2.11, 6.11, 12.74], [-0.0, 7.33, 14.1], [0.0, 4.88, 16.33], [-2.11, 6.11, 17.69], [6.32, 3.66, 19.58], [-0.03, 4.81, 21.62], [-2.06, 5.99, 23.16], [4.23, 2.44, 7.45], [4.23, 0.0, 8.84], [6.34, 1.22, 10.77], [4.23, 2.44, 12.74], [6.34, 3.66, 14.1], [6.34, 1.22, 16.33], [4.23, 2.44, 17.69], [-0.01, 7.3, 19.62], [6.36, 1.17, 21.59], [4.3, 2.61, 22.89], [2.11, 6.11, 7.45], [2.11, 3.67, 8.84], [4.23, 4.89, 10.77], [2.11, 6.11, 12.74], [4.23, 7.33, 14.1], [4.23, 4.88, 16.33], [2.11, 6.11, 17.69], [2.11, 3.65, 19.61], [4.2, 4.98, 21.54], [2.08, 6.04, 22.96], [0.65, 6.87, 35.75], [1.26, 5.13, 33.3], [0.65, 6.87, 30.69], [1.22, 5.16, 28.07], [0.62, 6.93, 25.57], [2.46, 1.63, 35.75], [-1.16, 7.22, 33.3], [2.47, 1.64, 30.69], [-1.1, 7.32, 28.12], [2.35, 1.53, 24.97], [-2.37, 5.82, 35.75], [-1.77, 4.08, 33.3], [-2.37, 5.83, 30.69], [-1.74, 4.02, 28.17], [-2.39, 5.88, 25.92], [0.04, 3.73, 35.75], [0.65, 1.99, 33.3], [0.05, 3.73, 30.69], [0.73, 1.94, 27.96], [0.05, 3.76, 25.58], [7.9, 0.59, 35.75], [4.28, 6.17, 33.3], [7.9, 0.59, 30.69], [4.18, 6.15, 28.16], [7.88, 0.58, 25.55], [3.07, 4.77, 35.75], [3.67, 3.04, 33.3], [3.07, 4.78, 30.69], [3.64, 3.02, 28.02], [3.04, 4.71, 25.54], [5.48, 2.68, 35.75], [6.09, 0.94, 33.3], [5.49, 2.69, 30.69], [6.13, 0.95, 28.11], [5.47, 2.67, 25.6]], "relaxed_positions_A": [[-0.0, 2.44, 7.45], [-0.0, 0.0, 8.84], [2.11, 1.22, 10.77], [0.0, 2.44, 12.74], [2.11, 3.66, 14.1], [2.11, 1.22, 16.33], [0.0, 2.44, 17.69], [0.03, 0.03, 19.65], [2.19, 1.2, 21.66], [0.12, 2.42, 22.96], [-2.12, 6.11, 7.45], [-2.12, 3.67, 8.84], [-0.0, 4.89, 10.77], [-2.11, 6.11, 12.74], [0.0, 7.33, 14.1], [0.0, 4.88, 16.33], [-2.11, 6.11, 17.69], [6.31, 3.64, 19.63], [-0.07, 4.81, 21.62], [-2.12, 5.74, 23.36], [4.23, 2.44, 7.45], [4.23, 0.0, 8.84], [6.34, 1.22, 10.77], [4.23, 2.44, 12.74], [6.34, 3.66, 14.1], [6.34, 1.22, 16.33], [4.23, 2.44, 17.69], [0.02, 7.31, 19.67], [6.38, 1.19, 21.67], [4.19, 2.51, 22.92], [2.11, 6.11, 7.45], [2.11, 3.67, 8.84], [4.23, 4.89, 10.77], [2.11, 6.11, 12.74], [4.23, 7.33, 14.1], [4.23, 4.88, 16.33], [2.11, 6.11, 17.69], [2.11, 3.65, 19.64], [4.17, 4.94, 21.6], [2.03, 5.98, 22.98], [0.72, 6.9, 35.83], [1.33, 5.17, 33.39], [0.73, 6.91, 30.77], [1.25, 5.15, 28.13], [0.75, 6.92, 25.63], [2.54, 1.67, 35.83], [-1.08, 7.26, 33.39], [2.54, 1.68, 30.77], [-0.99, 7.35, 28.21], [2.54, 1.57, 25.34], [-2.3, 5.86, 35.83], [-1.69, 4.12, 33.39], [-2.29, 5.86, 30.77], [-1.72, 3.99, 28.22], [-2.33, 5.91, 26.08], [0.12, 3.76, 35.83], [0.73, 2.03, 33.39], [0.13, 3.77, 30.77], [0.77, 1.89, 28.0], [0.08, 3.8, 25.63], [7.98, 0.62, 35.83], [4.35, 6.21, 33.39], [7.98, 0.63, 30.77], [4.16, 6.21, 28.22], [7.98, 0.58, 25.51], [3.14, 4.81, 35.83], [3.75, 3.07, 33.39], [3.15, 4.82, 30.77], [3.69, 3.04, 28.01], [3.13, 4.79, 25.58], [5.56, 2.72, 35.83], [6.17, 0.98, 33.39], [5.56, 2.72, 30.77], [6.2, 0.97, 28.12], [5.57, 2.73, 25.58]], "largest_force_eV_per_A": 0.073}, "notes_on_the_results": {"warnings": ["SrSn₂As₂ has few states at its Fermi level, which its faces, strain or doping can therefore move, and it's calculated without spin–orbit coupling. On this k-mesh its slab shows a gap of 0.38 eV, within which that level is unsure, and the standard errors allow half of it."]}, "run_times": ["structure search with the learned potential PET-MAD and D3 (75 atoms): 71 s on 16 vCPUs (AMD EPYC).", "r²SCAN+rVV10 relaxation of a slab in our DFT code, 3 runs (35 to 75 atoms): 27 to 184 s each on 16 vCPUs (AMD EPYC, Intel Xeon).", "r²SCAN+rVV10 single point of a slab in our DFT code (75 atoms): 324 s on 60 vCPUs (Intel Xeon).", "r²SCAN+rVV10 single point of a slab in our DFT code, 2 runs (35 to 40 atoms): 84 to 96 s each on 16 vCPUs (AMD EPYC)."]}